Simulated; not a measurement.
{"material": "amorphous B₀.₆Be₀.₄O₁.₃ on 4H-SiC", "family": "amorphous insulators on GaN and silicon carbide", "design": {"channel": "4H-SiC", "host": "B", "guest": "Be", "share": 0.4, "nitrogen": 0}, "what": "one periodic stack of amorphous B₀.₆Be₀.₄O₁.₃ and 4H-SiC(0001), with two interfaces", "formula": "Be23B34C120H24O86Si120", "method": "Quenched from the melt with the learned potential PET-MAD, and partly relaxed in r²SCAN with the channel's inner planes held. The barriers use this stack's line-up, HSE06 edges for the channel, and dielectric-dependent PBE0 edges for the vibrating glass. The channel is two mirrored halves, whose backs are capped with hydrogen and face each other across a gap.", "check_against_measurements": {"summary": "Barriers for holes were compared with 18 photoemission values from three groups, mostly of simple oxides on GaN. A change of insulator within one group's values was 0.63 eV off, against 1.03 eV for predicting no change, but among the metal oxides alone it was hardly better than predicting no change. Barriers for electrons failed the same check (1.6 eV off, no better than no change), and oxynitrides, the interface's own dipole and the other properties are unchecked.", "properties": {"barrier for holes": {"bar": "missed, with an error in a change of 0.63 eV, where 0.5 was allowed and predicting no change gives 1.03", "least_change_taken_as_resolved": "0.65 eV"}}, "failed": {"barrier for electrons": "an error in a change of 1.63 eV, against a bar of 0.50 and 1.60 for predicting no change"}}, "known_limit": "Against 12 measured cases on GaN and SiC, ten of this method's conduction edges were within about 0.8 eV, as often high as low. MgO's was about 3 eV too low, and that of an oxide of Al and Ti 1.5 eV too high. So a change in the barrier for electrons between insulators was no better than predicting none.", "caveats": ["By our own rule, a cell is partly crystallised if its cations' strongest Bragg peak is over half a perfect crystal's. Glassy ones have 0.15 to 0.4 of it, and some lie between.", "The hybrid's gaps of these glasses can miss those of real films by about 2 eV either way. Silica's is 9.9 eV against a measured 8.9 (Afanas'ev and Stesmans, 2000), and MgO's barriers on GaN are 2.3 eV for holes and 0.1 for electrons, against a measured 1.2 and 2.8 (Supardan and colleagues, 2019)."], "quench_ps": 13.8, "partly_crystallised": false, "strongest_bragg_peak_of_the_cations": 0.19, "barriers_ev": {"electrons": 1.948, "holes": 4.107}, "r2scan_gap_at_one_k_point_ev": 2.348, "largest_force_left_ev_angstrom": 0.116, "structure_from_learned_potential": {"lattice_angstrom": [[9.228, 5.328, 0.0], [-9.228, 5.328, 0.0], [0.0, 0.0, 46.327]], "sites_fractional": [["Si", 0.9965, 0.5012, 0.5928], ["Si", 0.1645, 0.8364, 0.5927], ["Si", 0.9967, 0.9977, 0.5909], ["Si", 0.1686, 0.3342, 0.5907], ["Si", 0.3299, 0.6632, 0.5919], ["Si", 0.3329, 0.1719, 0.5913], ["Si", 0.4931, 0.4965, 0.5916], ["Si", 0.6667, 0.8384, 0.5903], ["Si", 0.5036, 0.9983, 0.5913], ["Si", 0.6659, 0.3341, 0.5914], ["Si", 0.8322, 0.6668, 0.5894], ["Si", 0.8362, 0.1704, 0.5916], ["C", 0.1648, 0.6683, 0.5792], ["C", 0.3364, 0.0032, 0.5796], ["C", 0.1635, 0.1641, 0.5773], ["C", 0.3321, 0.5005, 0.5767], ["C", 0.4981, 0.8314, 0.5775], ["C", 0.5008, 0.3345, 0.5775], ["C", 0.6628, 0.6673, 0.579], ["C", 0.8336, 0.0023, 0.5775], ["C", 0.6675, 0.1677, 0.5783], ["C", 0.8307, 0.4992, 0.5772], ["C", 0.9984, 0.8334, 0.577], ["C", 0.0016, 0.3362, 0.5786], ["Si", 0.166, 0.6668, 0.538], ["Si", 0.334, 0.0007, 0.5379], ["Si", 0.166, 0.166, 0.5371], ["Si", 0.333, 0.5001, 0.5369], ["Si", 0.4993, 0.8327, 0.537], ["Si", 0.5002, 0.3335, 0.5371], ["Si", 0.6653, 0.6665, 0.5374], ["Si", 0.8337, 0.0007, 0.5369], ["Si", 0.6667, 0.167, 0.5374], ["Si", 0.833, 0.4996, 0.537], ["Si", 0.0001, 0.8334, 0.5369], ["Si", 0.0005, 0.3341, 0.5376], ["C", 0.1667, 0.5, 0.5237], ["C", 0.3333, 0.8333, 0.5237], ["C", 0.1667, 1.0, 0.5237], ["C", 0.3333, 0.3333, 0.5237], ["C", 0.5, 0.6667, 0.5237], ["C", 0.5, 0.1667, 0.5237], ["C", 0.6667, 0.5, 0.5237], ["C", 0.8333, 0.8333, 0.5237], ["C", 0.6667, 1.0, 0.5237], ["C", 0.8333, 0.3333, 0.5237], ["C", 0.0, 0.6667, 0.5237], ["C", 0.0, 0.1667, 0.5237], ["Si", 0.1667, 0.5, 0.4828], ["Si", 0.3333, 0.8333, 0.4828], ["Si", 0.1667, 1.0, 0.4828], ["Si", 0.3333, 0.3333, 0.4828], ["Si", 0.5, 0.6667, 0.4828], ["Si", 0.5, 0.1667, 0.4828], ["Si", 0.6667, 0.5, 0.4828], ["Si", 0.8333, 0.8333, 0.4828], ["Si", 0.6667, 1.0, 0.4828], ["Si", 0.8333, 0.3333, 0.4828], ["Si", 0.0, 0.6667, 0.4828], ["Si", 0.0, 0.1667, 0.4828], ["C", 0.1667, 0.6667, 0.4692], ["C", 0.3333, 0.0, 0.4692], ["C", 0.1667, 0.1667, 0.4692], ["C", 0.3333, 0.5, 0.4692], ["C", 0.5, 0.8333, 0.4692], ["C", 0.5, 0.3333, 0.4692], ["C", 0.6667, 0.6667, 0.4692], ["C", 0.8333, 0.0, 0.4692], ["C", 0.6667, 0.1667, 0.4692], ["C", 0.8333, 0.5, 0.4692], ["C", 0.0, 0.8333, 0.4692], ["C", 0.0, 0.3333, 0.4692], ["Si", 0.1667, 0.6667, 0.4285], ["Si", 0.3333, 0.0, 0.4285], ["Si", 0.1667, 0.1667, 0.4285], ["Si", 0.3333, 0.5, 0.4285], ["Si", 0.5, 0.8333, 0.4285], ["Si", 0.5, 0.3333, 0.4285], ["Si", 0.6667, 0.6667, 0.4285], ["Si", 0.8333, 0.0, 0.4285], ["Si", 0.6667, 0.1667, 0.4285], ["Si", 0.8333, 0.5, 0.4285], ["Si", 0.0, 0.8333, 0.4285], ["Si", 0.0, 0.3333, 0.4285], ["C", 1.0, 0.5, 0.415], ["C", 0.1667, 0.8333, 0.415], ["C", 0.0, 0.0, 0.415], ["C", 0.1667, 0.3333, 0.415], ["C", 0.3333, 0.6667, 0.415], ["C", 0.3333, 0.1667, 0.415], ["C", 0.5, 0.5, 0.415], ["C", 0.6667, 0.8333, 0.415], ["C", 0.5, 1.0, 0.415], ["C", 0.6667, 0.3333, 0.415], ["C", 0.8333, 0.6667, 0.415], ["C", 0.8333, 0.1667, 0.415], ["Si", 1.0, 0.5, 0.3741], ["Si", 0.1667, 0.8333, 0.3741], ["Si", 0.0, 0.0, 0.3741], ["Si", 0.1667, 0.3333, 0.3741], ["Si", 0.3333, 0.6667, 0.3741], ["Si", 0.3333, 0.1667, 0.3741], ["Si", 0.5, 0.5, 0.3741], ["Si", 0.6667, 0.8333, 0.3741], ["Si", 0.5, 1.0, 0.3741], ["Si", 0.6667, 0.3333, 0.3741], ["Si", 0.8333, 0.6667, 0.3741], ["Si", 0.8333, 0.1667, 0.3741], ["C", 0.1667, 0.6667, 0.3605], ["C", 0.3333, 0.0, 0.3605], ["C", 0.1667, 0.1667, 0.3605], ["C", 0.3333, 0.5, 0.3605], ["C", 0.5, 0.8333, 0.3605], ["C", 0.5, 0.3333, 0.3605], ["C", 0.6667, 0.6667, 0.3605], ["C", 0.8333, 0.0, 0.3605], ["C", 0.6667, 0.1667, 0.3605], ["C", 0.8333, 0.5, 0.3605], ["C", 0.0, 0.8333, 0.3605], ["C", 0.0, 0.3333, 0.3605], ["H", 0.1667, 0.6667, 0.3374], ["H", 0.3333, 0.0, 0.3374], ["H", 0.1667, 0.1667, 0.3374], ["H", 0.3333, 0.5, 0.3374], ["H", 0.5, 0.8333, 0.3374], ["H", 0.5, 0.3333, 0.3374], ["H", 0.6667, 0.6667, 0.3374], ["H", 0.8333, 0.0, 0.3374], ["H", 0.6667, 0.1667, 0.3374], ["H", 0.8333, 0.5, 0.3374], ["H", 0.0, 0.8333, 0.3374], ["H", 0.0, 0.3333, 0.3374], ["Si", 0.994, 0.5004, 0.0002], ["Si", 0.167, 0.8346, 0.0072], ["Si", 0.0004, 0.0031, 0.9986], ["Si", 0.1664, 0.3374, 0.9987], ["Si", 0.3335, 0.6673, 0.9989], ["Si", 0.3331, 0.1737, 0.998], ["Si", 0.4967, 0.4968, 0.998], ["Si", 0.6683, 0.8345, 0.9988], ["Si", 0.5054, 0.0059, 0.9991], ["Si", 0.6611, 0.3282, 0.0012], ["Si", 0.8333, 0.6616, 0.9997], ["Si", 0.8363, 0.1691, 0.0006], ["C", 0.165, 0.6663, 0.0136], ["C", 0.3349, 0.0032, 0.012], ["C", 0.1653, 0.1685, 0.0128], ["C", 0.3335, 0.5022, 0.0134], ["C", 0.5011, 0.8361, 0.0121], ["C", 0.4988, 0.3334, 0.0141], ["C", 0.6672, 0.6664, 0.0119], ["C", 0.8337, 0.0006, 0.0135], ["C", 0.6682, 0.1663, 0.0147], ["C", 0.8287, 0.4966, 0.0144], ["C", 0.999, 0.8337, 0.0133], ["C", 0.0003, 0.3375, 0.0135], ["Si", 0.1664, 0.6656, 0.0549], ["Si", 0.3345, 0.0017, 0.0545], ["Si", 0.1666, 0.1678, 0.0536], ["Si", 0.3337, 0.5001, 0.0537], ["Si", 0.5011, 0.8339, 0.0536], ["Si", 0.4995, 0.3339, 0.0542], ["Si", 0.6662, 0.666, 0.0534], ["Si", 0.8334, 0.0003, 0.0541], ["Si", 0.6672, 0.1664, 0.0547], ["Si", 0.8317, 0.4987, 0.0546], ["Si", 0.9991, 0.8335, 0.0548], ["Si", 0.0001, 0.334, 0.0542], ["C", 0.1667, 0.5, 0.0678], ["C", 0.3333, 0.8333, 0.0678], ["C", 0.1667, 1.0, 0.0678], ["C", 0.3333, 0.3333, 0.0678], ["C", 0.5, 0.6667, 0.0678], ["C", 0.5, 0.1667, 0.0678], ["C", 0.6667, 0.5, 0.0678], ["C", 0.8333, 0.8333, 0.0678], ["C", 0.6667, 1.0, 0.0678], ["C", 0.8333, 0.3333, 0.0678], ["C", 0.0, 0.6667, 0.0678], ["C", 0.0, 0.1667, 0.0678], ["Si", 0.1667, 0.5, 0.1087], ["Si", 0.3333, 0.8333, 0.1087], ["Si", 0.1667, 1.0, 0.1087], ["Si", 0.3333, 0.3333, 0.1087], ["Si", 0.5, 0.6667, 0.1087], ["Si", 0.5, 0.1667, 0.1087], ["Si", 0.6667, 0.5, 0.1087], ["Si", 0.8333, 0.8333, 0.1087], ["Si", 0.6667, 1.0, 0.1087], ["Si", 0.8333, 0.3333, 0.1087], ["Si", 0.0, 0.6667, 0.1087], ["Si", 0.0, 0.1667, 0.1087], ["C", 0.1667, 0.6667, 0.1223], ["C", 0.3333, 0.0, 0.1223], ["C", 0.1667, 0.1667, 0.1223], ["C", 0.3333, 0.5, 0.1223], ["C", 0.5, 0.8333, 0.1223], ["C", 0.5, 0.3333, 0.1223], ["C", 0.6667, 0.6667, 0.1223], ["C", 0.8333, 0.0, 0.1223], ["C", 0.6667, 0.1667, 0.1223], ["C", 0.8333, 0.5, 0.1223], ["C", 0.0, 0.8333, 0.1223], ["C", 0.0, 0.3333, 0.1223], ["Si", 0.1667, 0.6667, 0.1631], ["Si", 0.3333, 0.0, 0.1631], ["Si", 0.1667, 0.1667, 0.1631], ["Si", 0.3333, 0.5, 0.1631], ["Si", 0.5, 0.8333, 0.1631], ["Si", 0.5, 0.3333, 0.1631], ["Si", 0.6667, 0.6667, 0.1631], ["Si", 0.8333, 0.0, 0.1631], ["Si", 0.6667, 0.1667, 0.1631], ["Si", 0.8333, 0.5, 0.1631], ["Si", 0.0, 0.8333, 0.1631], ["Si", 0.0, 0.3333, 0.1631], ["C", 1.0, 0.5, 0.1765], ["C", 0.1667, 0.8333, 0.1765], ["C", 0.0, 0.0, 0.1765], ["C", 0.1667, 0.3333, 0.1765], ["C", 0.3333, 0.6667, 0.1765], ["C", 0.3333, 0.1667, 0.1765], ["C", 0.5, 0.5, 0.1765], ["C", 0.6667, 0.8333, 0.1765], ["C", 0.5, 1.0, 0.1765], ["C", 0.6667, 0.3333, 0.1765], ["C", 0.8333, 0.6667, 0.1765], ["C", 0.8333, 0.1667, 0.1765], ["Si", 1.0, 0.5, 0.2174], ["Si", 0.1667, 0.8333, 0.2174], ["Si", 0.0, 0.0, 0.2174], ["Si", 0.1667, 0.3333, 0.2174], ["Si", 0.3333, 0.6667, 0.2174], ["Si", 0.3333, 0.1667, 0.2174], ["Si", 0.5, 0.5, 0.2174], ["Si", 0.6667, 0.8333, 0.2174], ["Si", 0.5, 1.0, 0.2174], ["Si", 0.6667, 0.3333, 0.2174], ["Si", 0.8333, 0.6667, 0.2174], ["Si", 0.8333, 0.1667, 0.2174], ["C", 0.1667, 0.6667, 0.231], ["C", 0.3333, 0.0, 0.231], ["C", 0.1667, 0.1667, 0.231], ["C", 0.3333, 0.5, 0.231], ["C", 0.5, 0.8333, 0.231], ["C", 0.5, 0.3333, 0.231], ["C", 0.6667, 0.6667, 0.231], ["C", 0.8333, 0.0, 0.231], ["C", 0.6667, 0.1667, 0.231], ["C", 0.8333, 0.5, 0.231], ["C", 0.0, 0.8333, 0.231], ["C", 0.0, 0.3333, 0.231], ["H", 0.1667, 0.6667, 0.2541], ["H", 0.3333, 0.0, 0.2541], ["H", 0.1667, 0.1667, 0.2541], ["H", 0.3333, 0.5, 0.2541], ["H", 0.5, 0.8333, 0.2541], ["H", 0.5, 0.3333, 0.2541], ["H", 0.6667, 0.6667, 0.2541], ["H", 0.8333, 0.0, 0.2541], ["H", 0.6667, 0.1667, 0.2541], ["H", 0.8333, 0.5, 0.2541], ["H", 0.0, 0.8333, 0.2541], ["H", 0.0, 0.3333, 0.2541], ["O", 0.9509, 0.4443, 0.874], ["B", 0.5662, 0.8938, 0.6401], ["B", 0.8826, 0.0511, 0.8671], ["Be", 0.8432, 0.9302, 0.6477], ["O", 0.8615, 0.1723, 0.8703], ["O", 0.3918, 0.8912, 0.7549], ["Be", 0.9171, 0.5489, 0.8912], ["B", 0.6548, 0.4506, 0.8096], ["B", 0.8085, 0.1499, 0.6554], ["O", 0.1575, 0.3177, 0.7445], ["O", 0.6188, 0.9974, 0.7183], ["O", 0.6489, 0.1663, 0.852], ["O", 0.3904, 0.4927, 0.7277], ["O", 0.9623, 0.818, 0.7574], ["B", 0.2459, 0.4817, 0.8907], ["Be", 0.3875, 0.6792, 0.6563], ["B", 0.3963, 0.5978, 0.7108], ["O", 0.7727, 0.9141, 0.9184], ["O", 0.5264, 0.0401, 0.9642], ["B", 0.8386, 0.2199, 0.9381], ["Be", 0.2645, 0.1093, 0.8458], ["O", 0.4392, 0.6174, 0.7922], ["B", 0.5573, 0.2558, 0.7043], ["O", 0.8465, 0.6769, 0.7168], ["O", 0.3433, 0.5592, 0.6826], ["O", 0.4693, 0.7496, 0.8358], ["O", 0.9873, 0.9877, 0.9643], ["O", 0.1777, 0.0273, 0.6706], ["B", 0.9331, 0.2093, 0.8056], ["B", 0.5935, 0.0932, 0.7327], ["O", 0.9263, 0.6499, 0.865], ["Be", 0.6012, 0.2055, 0.7814], ["Be", 0.3251, 0.1857, 0.6802], ["B", 0.6104, 0.8681, 0.7152], ["O", 0.3521, 0.5738, 0.872], ["Be", 0.3928, 0.3329, 0.947], ["B", 0.3408, 0.9635, 0.7693], ["O", 0.1718, 0.0601, 0.8188], ["O", 0.4828, 0.4791, 0.9638], ["O", 0.9331, 0.2174, 0.7763], ["O", 0.9876, 0.9713, 0.7055], ["O", 0.2792, 0.8547, 0.8131], ["O", 0.6835, 0.171, 0.7557], ["O", 0.3644, 0.3833, 0.7735], ["B", 0.3613, 0.6837, 0.8559], ["O", 0.2384, 0.5195, 0.9185], ["O", 0.8358, 0.7722, 0.8379], ["B", 0.5268, 0.7228, 0.8124], ["O", 0.9708, 0.495, 0.6272], ["O", 0.462, 0.4668, 0.6263], ["O", 0.4962, 0.2297, 0.6765], ["Be", 0.6144, 0.2327, 0.6551], ["Be", 0.3416, 0.7587, 0.7375], ["B", 0.9348, 0.7013, 0.7404], ["B", 0.4544, 0.4969, 0.7915], ["O", 0.1966, 0.336, 0.6252], ["O", 0.6631, 0.3852, 0.7128], ["Be", 0.5207, 0.1614, 0.8648], ["O", 0.9849, 0.3967, 0.7314], ["Be", 0.9755, 0.5437, 0.8482], ["B", 0.0823, 0.9416, 0.7652], ["O", 0.359, 0.3248, 0.9147], ["Be", 0.8463, 0.8133, 0.7011], ["O", 0.3213, 0.6739, 0.965], ["B", 0.201, 0.7337, 0.8311], ["O", 0.217, 0.9644, 0.7629], ["O", 0.6545, 0.3031, 0.966], ["O", 0.312, 0.3291, 0.6673], ["O", 0.7037, 0.1862, 0.9285], ["O", 0.8114, 0.5516, 0.6676], ["O", 0.243, 0.1562, 0.7113], ["Be", 0.1163, 0.3908, 0.9377], ["O", 0.983, 0.5141, 0.9651], ["O", 0.8244, 0.6587, 0.6244], ["O", 0.438, 0.067, 0.791], ["O", 0.9848, 0.98, 0.6268], ["O", 0.1206, 0.3417, 0.6935], ["O", 0.3278, 0.2017, 0.626], ["B", 0.913, 0.5776, 0.9499], ["O", 0.8462, 0.1721, 0.9656], ["O", 0.5501, 0.4916, 0.8099], ["O", 0.931, 0.1647, 0.7264], ["O", 0.8399, 0.2322, 0.8208], ["B", 0.3875, 0.2624, 0.8927], ["O", 0.6877, 0.8442, 0.9635], ["O", 0.5002, 0.2414, 0.8888], ["Be", 0.0218, 0.1665, 0.757], ["O", 0.5015, 0.1348, 0.722], ["Be", 0.8533, 0.2384, 0.75], ["O", 0.1365, 0.3503, 0.8809], ["B", 0.644, 0.8318, 0.9318], ["O", 0.6762, 0.3382, 0.6275], ["B", 0.3042, 0.3969, 0.7488], ["B", 0.3711, 0.9975, 0.8178], ["B", 0.7787, 0.1895, 0.8483], ["B", 0.7612, 0.8408, 0.8324], ["O", 0.6505, 0.3509, 0.7919], ["B", 0.0624, 0.5467, 0.7361], ["B", 0.8202, 0.6702, 0.6532], ["O", 0.341, 0.1881, 0.9639], ["Be", 0.3685, 0.6507, 0.9358], ["Be", 0.1174, 0.9625, 0.6412], ["O", 0.7328, 0.2053, 0.668], ["O", 0.0766, 0.6221, 0.8226], ["Be", 0.1385, 0.2067, 0.8785], ["O", 0.909, 0.5747, 0.9218], ["O", 0.7677, 0.5204, 0.8289], ["O", 0.2804, 0.211, 0.8699], ["O", 0.7325, 0.8644, 0.7114], ["B", 0.0563, 0.3138, 0.721], ["O", 0.0559, 0.0555, 0.775], ["O", 0.3329, 0.6587, 0.6264], ["B", 0.6205, 0.1741, 0.9524], ["O", 0.9619, 0.2989, 0.9225], ["Be", 0.8754, 0.0337, 0.7029], ["O", 0.9884, 0.6122, 0.7459], ["O", 0.6749, 0.8677, 0.6267], ["O", 0.469, 0.743, 0.72], ["O", 0.8437, 0.1701, 0.6265], ["O", 0.1604, 0.3443, 0.9644], ["O", 0.1566, 0.8596, 0.6267], ["Be", 0.83, 0.4622, 0.6409], ["B", 0.327, 0.3365, 0.6348], ["O", 0.8553, 0.6508, 0.9651], ["O", 0.0036, 0.0602, 0.8762], ["Be", 0.9731, 0.3232, 0.8872], ["Be", 0.8543, 0.9354, 0.9465], ["O", 0.6724, 0.8005, 0.8082], ["O", 0.3865, 0.0695, 0.8428], ["O", 0.2056, 0.6185, 0.7307], ["O", 0.2625, 0.7302, 0.8575], ["Be", 0.7687, 0.5263, 0.7002], ["B", 0.1315, 0.0473, 0.6973], ["B", 0.0895, 0.0989, 0.8052], ["O", 0.8235, 0.7861, 0.6663], ["B", 0.8359, 0.6489, 0.8444], ["O", 0.512, 0.7519, 0.9222], ["O", 0.7768, 0.9525, 0.8487], ["O", 0.5119, 0.8275, 0.6651], ["B", 0.251, 0.3985, 0.6811], ["O", 0.0303, 0.1742, 0.8173], ["O", 0.8459, 0.055, 0.6691], ["O", 0.5272, 0.9857, 0.6267]]}, "structure_after_r2scan": {"lattice_angstrom": [[9.228, 5.328, 0.0], [-9.228, 5.328, 0.0], [0.0, 0.0, 46.327]], "sites_fractional": [["Si", 0.9977, 0.5002, 0.5928], ["Si", 0.165, 0.835, 0.5927], ["Si", 0.9976, 0.9968, 0.5908], ["Si", 0.1692, 0.333, 0.591], ["Si", 0.3304, 0.662, 0.5919], ["Si", 0.3334, 0.1698, 0.5911], ["Si", 0.4937, 0.4952, 0.5916], ["Si", 0.6677, 0.8371, 0.5901], ["Si", 0.5037, 0.9966, 0.5915], ["Si", 0.6662, 0.3326, 0.5914], ["Si", 0.8324, 0.6655, 0.5893], ["Si", 0.8371, 0.1693, 0.5916], ["C", 0.1655, 0.6673, 0.5794], ["C", 0.3368, 0.0016, 0.5796], ["C", 0.1641, 0.1632, 0.5774], ["C", 0.3325, 0.4994, 0.5769], ["C", 0.4986, 0.8303, 0.5777], ["C", 0.5014, 0.3333, 0.5776], ["C", 0.6634, 0.6662, 0.5791], ["C", 0.8342, 0.0015, 0.5776], ["C", 0.6679, 0.1662, 0.5786], ["C", 0.8314, 0.4984, 0.5774], ["C", 0.9985, 0.832, 0.5771], ["C", 0.0022, 0.3351, 0.5788], ["Si", 0.1661, 0.6665, 0.538], ["Si", 0.3342, 0.0004, 0.5378], ["Si", 0.1659, 0.1658, 0.537], ["Si", 0.3331, 0.5, 0.5369], ["Si", 0.4994, 0.8324, 0.537], ["Si", 0.5004, 0.3333, 0.5371], ["Si", 0.6652, 0.6662, 0.5373], ["Si", 0.8339, 0.0006, 0.5369], ["Si", 0.6667, 0.1666, 0.5374], ["Si", 0.833, 0.4994, 0.537], ["Si", 0.0001, 0.8331, 0.5369], ["Si", 0.0008, 0.334, 0.5376], ["C", 0.1667, 0.5, 0.5237], ["C", 0.3333, 0.8333, 0.5237], ["C", 0.1667, 1.0, 0.5237], ["C", 0.3333, 0.3333, 0.5237], ["C", 0.5, 0.6667, 0.5237], ["C", 0.5, 0.1667, 0.5237], ["C", 0.6667, 0.5, 0.5237], ["C", 0.8333, 0.8333, 0.5237], ["C", 0.6667, 1.0, 0.5237], ["C", 0.8333, 0.3333, 0.5237], ["C", 0.0, 0.6667, 0.5237], ["C", 0.0, 0.1667, 0.5237], ["Si", 0.1667, 0.5, 0.4828], ["Si", 0.3333, 0.8333, 0.4828], ["Si", 0.1667, 1.0, 0.4828], ["Si", 0.3333, 0.3333, 0.4828], ["Si", 0.5, 0.6667, 0.4828], ["Si", 0.5, 0.1667, 0.4828], ["Si", 0.6667, 0.5, 0.4828], ["Si", 0.8333, 0.8333, 0.4828], ["Si", 0.6667, 1.0, 0.4828], ["Si", 0.8333, 0.3333, 0.4828], ["Si", 0.0, 0.6667, 0.4828], ["Si", 0.0, 0.1667, 0.4828], ["C", 0.1667, 0.6667, 0.4692], ["C", 0.3333, 0.0, 0.4692], ["C", 0.1667, 0.1667, 0.4692], ["C", 0.3333, 0.5, 0.4692], ["C", 0.5, 0.8333, 0.4692], ["C", 0.5, 0.3333, 0.4692], ["C", 0.6667, 0.6667, 0.4692], ["C", 0.8333, 0.0, 0.4692], ["C", 0.6667, 0.1667, 0.4692], ["C", 0.8333, 0.5, 0.4692], ["C", 0.0, 0.8333, 0.4692], ["C", 0.0, 0.3333, 0.4692], ["Si", 0.1667, 0.6667, 0.4285], ["Si", 0.3333, 0.0, 0.4285], ["Si", 0.1667, 0.1667, 0.4285], ["Si", 0.3333, 0.5, 0.4285], ["Si", 0.5, 0.8333, 0.4285], ["Si", 0.5, 0.3333, 0.4285], ["Si", 0.6667, 0.6667, 0.4285], ["Si", 0.8333, 0.0, 0.4285], ["Si", 0.6667, 0.1667, 0.4285], ["Si", 0.8333, 0.5, 0.4285], ["Si", 0.0, 0.8333, 0.4285], ["Si", 0.0, 0.3333, 0.4285], ["C", 1.0, 0.5, 0.415], ["C", 0.1667, 0.8333, 0.415], ["C", 0.0, 0.0, 0.415], ["C", 0.1667, 0.3333, 0.415], ["C", 0.3333, 0.6667, 0.415], ["C", 0.3333, 0.1667, 0.415], ["C", 0.5, 0.5, 0.415], ["C", 0.6667, 0.8333, 0.415], ["C", 0.5, 1.0, 0.415], ["C", 0.6667, 0.3333, 0.415], ["C", 0.8333, 0.6667, 0.415], ["C", 0.8333, 0.1667, 0.415], ["Si", 1.0, 0.5, 0.3741], ["Si", 0.1667, 0.8333, 0.3741], ["Si", 0.0, 0.0, 0.3741], ["Si", 0.1667, 0.3333, 0.3741], ["Si", 0.3333, 0.6667, 0.3741], ["Si", 0.3333, 0.1667, 0.3741], ["Si", 0.5, 0.5, 0.3741], ["Si", 0.6667, 0.8333, 0.3741], ["Si", 0.5, 1.0, 0.3741], ["Si", 0.6667, 0.3333, 0.3741], ["Si", 0.8333, 0.6667, 0.3741], ["Si", 0.8333, 0.1667, 0.3741], ["C", 0.1667, 0.6667, 0.3605], ["C", 0.3333, 0.0, 0.3605], ["C", 0.1667, 0.1667, 0.3605], ["C", 0.3333, 0.5, 0.3605], ["C", 0.5, 0.8333, 0.3605], ["C", 0.5, 0.3333, 0.3605], ["C", 0.6667, 0.6667, 0.3605], ["C", 0.8333, 0.0, 0.3605], ["C", 0.6667, 0.1667, 0.3605], ["C", 0.8333, 0.5, 0.3605], ["C", 0.0, 0.8333, 0.3605], ["C", 0.0, 0.3333, 0.3605], ["H", 0.1667, 0.6667, 0.3374], ["H", 0.3333, 0.0, 0.3374], ["H", 0.1667, 0.1667, 0.3374], ["H", 0.3333, 0.5, 0.3374], ["H", 0.5, 0.8333, 0.3374], ["H", 0.5, 0.3333, 0.3374], ["H", 0.6667, 0.6667, 0.3374], ["H", 0.8333, 0.0, 0.3374], ["H", 0.6667, 0.1667, 0.3374], ["H", 0.8333, 0.5, 0.3374], ["H", 0.0, 0.8333, 0.3374], ["H", 0.0, 0.3333, 0.3374], ["Si", 0.9943, 0.4996, 0.0003], ["Si", 0.1671, 0.8339, 0.0069], ["Si", 0.0005, 0.0018, 0.999], ["Si", 0.1669, 0.3355, 0.9995], ["Si", 0.3334, 0.6662, 0.9991], ["Si", 0.3334, 0.1728, 0.9984], ["Si", 0.497, 0.4967, 0.9985], ["Si", 0.6682, 0.8335, 0.9993], ["Si", 0.5055, 0.0051, 0.9994], ["Si", 0.6618, 0.328, 0.0015], ["Si", 0.8336, 0.661, 0.9998], ["Si", 0.8366, 0.1678, 0.0012], ["C", 0.1652, 0.6657, 0.0135], ["C", 0.3352, 0.0025, 0.0121], ["C", 0.1656, 0.167, 0.0131], ["C", 0.3338, 0.5015, 0.0136], ["C", 0.5011, 0.8352, 0.0122], ["C", 0.4995, 0.3332, 0.0142], ["C", 0.6676, 0.666, 0.012], ["C", 0.8336, 0.9995, 0.0137], ["C", 0.6687, 0.1659, 0.0148], ["C", 0.829, 0.4961, 0.0145], ["C", 0.9991, 0.8328, 0.0133], ["C", 0.0006, 0.3366, 0.0136], ["Si", 0.1662, 0.6656, 0.0549], ["Si", 0.3342, 0.0012, 0.0545], ["Si", 0.1666, 0.1673, 0.0537], ["Si", 0.3338, 0.5001, 0.0538], ["Si", 0.501, 0.8338, 0.0536], ["Si", 0.4995, 0.3338, 0.0542], ["Si", 0.6663, 0.6658, 0.0535], ["Si", 0.8334, 0.0001, 0.0541], ["Si", 0.6673, 0.1662, 0.0547], ["Si", 0.8316, 0.4985, 0.0546], ["Si", 0.9993, 0.8333, 0.0548], ["Si", 0.9999, 0.3339, 0.0542], ["C", 0.1667, 0.5, 0.0678], ["C", 0.3333, 0.8333, 0.0678], ["C", 0.1667, 1.0, 0.0678], ["C", 0.3333, 0.3333, 0.0678], ["C", 0.5, 0.6667, 0.0678], ["C", 0.5, 0.1667, 0.0678], ["C", 0.6667, 0.5, 0.0678], ["C", 0.8333, 0.8333, 0.0678], ["C", 0.6667, 1.0, 0.0678], ["C", 0.8333, 0.3333, 0.0678], ["C", 0.0, 0.6667, 0.0678], ["C", 0.0, 0.1667, 0.0678], ["Si", 0.1667, 0.5, 0.1087], ["Si", 0.3333, 0.8333, 0.1087], ["Si", 0.1667, 1.0, 0.1087], ["Si", 0.3333, 0.3333, 0.1087], ["Si", 0.5, 0.6667, 0.1087], ["Si", 0.5, 0.1667, 0.1087], ["Si", 0.6667, 0.5, 0.1087], ["Si", 0.8333, 0.8333, 0.1087], ["Si", 0.6667, 1.0, 0.1087], ["Si", 0.8333, 0.3333, 0.1087], ["Si", 0.0, 0.6667, 0.1087], ["Si", 0.0, 0.1667, 0.1087], ["C", 0.1667, 0.6667, 0.1223], ["C", 0.3333, 0.0, 0.1223], ["C", 0.1667, 0.1667, 0.1223], ["C", 0.3333, 0.5, 0.1223], ["C", 0.5, 0.8333, 0.1223], ["C", 0.5, 0.3333, 0.1223], ["C", 0.6667, 0.6667, 0.1223], ["C", 0.8333, 0.0, 0.1223], ["C", 0.6667, 0.1667, 0.1223], ["C", 0.8333, 0.5, 0.1223], ["C", 0.0, 0.8333, 0.1223], ["C", 0.0, 0.3333, 0.1223], ["Si", 0.1667, 0.6667, 0.1631], ["Si", 0.3333, 0.0, 0.1631], ["Si", 0.1667, 0.1667, 0.1631], ["Si", 0.3333, 0.5, 0.1631], ["Si", 0.5, 0.8333, 0.1631], ["Si", 0.5, 0.3333, 0.1631], ["Si", 0.6667, 0.6667, 0.1631], ["Si", 0.8333, 0.0, 0.1631], ["Si", 0.6667, 0.1667, 0.1631], ["Si", 0.8333, 0.5, 0.1631], ["Si", 0.0, 0.8333, 0.1631], ["Si", 0.0, 0.3333, 0.1631], ["C", 1.0, 0.5, 0.1765], ["C", 0.1667, 0.8333, 0.1765], ["C", 0.0, 0.0, 0.1765], ["C", 0.1667, 0.3333, 0.1765], ["C", 0.3333, 0.6667, 0.1765], ["C", 0.3333, 0.1667, 0.1765], ["C", 0.5, 0.5, 0.1765], ["C", 0.6667, 0.8333, 0.1765], ["C", 0.5, 1.0, 0.1765], ["C", 0.6667, 0.3333, 0.1765], ["C", 0.8333, 0.6667, 0.1765], ["C", 0.8333, 0.1667, 0.1765], ["Si", 1.0, 0.5, 0.2174], ["Si", 0.1667, 0.8333, 0.2174], ["Si", 0.0, 0.0, 0.2174], ["Si", 0.1667, 0.3333, 0.2174], ["Si", 0.3333, 0.6667, 0.2174], ["Si", 0.3333, 0.1667, 0.2174], ["Si", 0.5, 0.5, 0.2174], ["Si", 0.6667, 0.8333, 0.2174], ["Si", 0.5, 1.0, 0.2174], ["Si", 0.6667, 0.3333, 0.2174], ["Si", 0.8333, 0.6667, 0.2174], ["Si", 0.8333, 0.1667, 0.2174], ["C", 0.1667, 0.6667, 0.231], ["C", 0.3333, 0.0, 0.231], ["C", 0.1667, 0.1667, 0.231], ["C", 0.3333, 0.5, 0.231], ["C", 0.5, 0.8333, 0.231], ["C", 0.5, 0.3333, 0.231], ["C", 0.6667, 0.6667, 0.231], ["C", 0.8333, 0.0, 0.231], ["C", 0.6667, 0.1667, 0.231], ["C", 0.8333, 0.5, 0.231], ["C", 0.0, 0.8333, 0.231], ["C", 0.0, 0.3333, 0.231], ["H", 0.1667, 0.6667, 0.2541], ["H", 0.3333, 0.0, 0.2541], ["H", 0.1667, 0.1667, 0.2541], ["H", 0.3333, 0.5, 0.2541], ["H", 0.5, 0.8333, 0.2541], ["H", 0.5, 0.3333, 0.2541], ["H", 0.6667, 0.6667, 0.2541], ["H", 0.8333, 0.0, 0.2541], ["H", 0.6667, 0.1667, 0.2541], ["H", 0.8333, 0.5, 0.2541], ["H", 0.0, 0.8333, 0.2541], ["H", 0.0, 0.3333, 0.2541], ["O", 0.9791, 0.4443, 0.8771], ["B", 0.5677, 0.8907, 0.6403], ["B", 0.9027, 0.0553, 0.8622], ["Be", 0.845, 0.9281, 0.6473], ["O", 0.8776, 0.1709, 0.869], ["O", 0.4045, 0.8795, 0.7558], ["Be", 0.8948, 0.5129, 0.8922], ["B", 0.669, 0.4409, 0.8051], ["B", 0.8129, 0.1493, 0.6554], ["O", 0.1625, 0.3091, 0.7441], ["O", 0.612, 0.9855, 0.7152], ["O", 0.6983, 0.2183, 0.8487], ["O", 0.3964, 0.4814, 0.7265], ["O", 0.979, 0.8185, 0.757], ["B", 0.2668, 0.4591, 0.8937], ["Be", 0.3901, 0.675, 0.656], ["B", 0.4035, 0.5881, 0.7098], ["O", 0.7754, 0.92, 0.919], ["O", 0.5287, 0.0404, 0.9643], ["B", 0.8414, 0.2152, 0.9387], ["Be", 0.2993, 0.1152, 0.8455], ["O", 0.4636, 0.5892, 0.791], ["B", 0.5631, 0.2535, 0.7048], ["O", 0.8536, 0.6745, 0.7172], ["O", 0.3454, 0.5533, 0.6821], ["O", 0.5064, 0.7006, 0.8377], ["O", 0.9873, 0.9859, 0.9646], ["O", 0.1826, 0.0248, 0.6705], ["B", 0.9747, 0.2268, 0.8053], ["B", 0.6003, 0.0848, 0.7312], ["O", 0.8817, 0.5871, 0.863], ["Be", 0.6165, 0.198, 0.7792], ["Be", 0.3297, 0.1817, 0.6799], ["B", 0.6127, 0.8601, 0.7135], ["O", 0.3794, 0.5391, 0.875], ["Be", 0.4022, 0.3339, 0.9477], ["B", 0.3591, 0.9558, 0.7703], ["O", 0.2045, 0.0681, 0.8188], ["O", 0.4843, 0.4808, 0.9641], ["O", 0.9394, 0.199, 0.7768], ["O", 0.9933, 0.9677, 0.7055], ["O", 0.329, 0.8531, 0.8178], ["O", 0.6926, 0.1537, 0.7544], ["O", 0.3683, 0.3557, 0.7705], ["B", 0.3984, 0.6494, 0.858], ["O", 0.2499, 0.508, 0.9198], ["O", 0.8289, 0.7626, 0.8461], ["B", 0.5545, 0.6893, 0.8116], ["O", 0.9731, 0.4933, 0.6273], ["O", 0.4631, 0.4637, 0.6265], ["O", 0.5002, 0.2244, 0.6771], ["Be", 0.6188, 0.2306, 0.655], ["Be", 0.3505, 0.7465, 0.7384], ["B", 0.944, 0.6982, 0.7405], ["B", 0.4569, 0.4576, 0.7906], ["O", 0.198, 0.3331, 0.6257], ["O", 0.6685, 0.3838, 0.713], ["Be", 0.5618, 0.1889, 0.8631], ["O", 0.9898, 0.3881, 0.7327], ["Be", 0.9985, 0.5451, 0.852], ["B", 0.1006, 0.9379, 0.766], ["O", 0.3809, 0.3275, 0.9147], ["Be", 0.8521, 0.8097, 0.7011], ["O", 0.3217, 0.6701, 0.9651], ["B", 0.2454, 0.7331, 0.8359], ["O", 0.2323, 0.9528, 0.7659], ["O", 0.6561, 0.3028, 0.9661], ["O", 0.3144, 0.3231, 0.6675], ["O", 0.7089, 0.1874, 0.9289], ["O", 0.8166, 0.5502, 0.6677], ["O", 0.2498, 0.1492, 0.7117], ["Be", 0.1211, 0.3841, 0.9387], ["O", 0.9797, 0.5097, 0.965], ["O", 0.8238, 0.6556, 0.6245], ["O", 0.4606, 0.0614, 0.7911], ["O", 0.9873, 0.9796, 0.6269], ["O", 0.1232, 0.3378, 0.6935], ["O", 0.3287, 0.1979, 0.626], ["B", 0.9026, 0.5661, 0.95], ["O", 0.8455, 0.1665, 0.966], ["O", 0.5319, 0.426, 0.8101], ["O", 0.9361, 0.1566, 0.7264], ["O", 0.9047, 0.2755, 0.8219], ["B", 0.4128, 0.2682, 0.8927], ["O", 0.6875, 0.843, 0.9637], ["O", 0.5348, 0.2652, 0.8869], ["Be", 0.0311, 0.1548, 0.7568], ["O", 0.51, 0.1342, 0.7231], ["Be", 0.8615, 0.2249, 0.7503], ["O", 0.1504, 0.3308, 0.8838], ["B", 0.6465, 0.8333, 0.9319], ["O", 0.6775, 0.3365, 0.6277], ["B", 0.3102, 0.3805, 0.7467], ["B", 0.4077, 0.9979, 0.8192], ["B", 0.8221, 0.2224, 0.8469], ["B", 0.78, 0.8376, 0.8308], ["O", 0.6837, 0.3487, 0.788], ["B", 0.0675, 0.5384, 0.7372], ["B", 0.8234, 0.6678, 0.6532], ["O", 0.3439, 0.1884, 0.9643], ["Be", 0.3742, 0.6455, 0.9368], ["Be", 0.1207, 0.9629, 0.6408], ["O", 0.7386, 0.2057, 0.6683], ["O", 0.1077, 0.6443, 0.8297], ["Be", 0.1523, 0.1895, 0.8787], ["O", 0.8828, 0.5487, 0.922], ["O", 0.7857, 0.5574, 0.8169], ["O", 0.2972, 0.1972, 0.8716], ["O", 0.7382, 0.8613, 0.7113], ["B", 0.0611, 0.3071, 0.7212], ["O", 0.0796, 0.0551, 0.7754], ["O", 0.3336, 0.6566, 0.6265], ["B", 0.6236, 0.1743, 0.9528], ["O", 0.9673, 0.2899, 0.9234], ["Be", 0.8797, 0.0294, 0.7024], ["O", 0.9926, 0.605, 0.7458], ["O", 0.6771, 0.8661, 0.6268], ["O", 0.4752, 0.7315, 0.7198], ["O", 0.8471, 0.1693, 0.6266], ["O", 0.1619, 0.3374, 0.9653], ["O", 0.1574, 0.8579, 0.6267], ["Be", 0.8321, 0.4598, 0.6406], ["B", 0.3287, 0.3327, 0.6346], ["O", 0.8542, 0.6475, 0.9651], ["O", 0.0143, 0.0501, 0.8726], ["Be", 0.9923, 0.3157, 0.8891], ["Be", 0.8526, 0.9363, 0.9477], ["O", 0.6972, 0.7803, 0.8058], ["O", 0.4253, 0.08, 0.8429], ["O", 0.2111, 0.6093, 0.7328], ["O", 0.3116, 0.7096, 0.8592], ["Be", 0.7763, 0.5245, 0.7003], ["B", 0.1371, 0.0429, 0.6973], ["B", 0.1286, 0.113, 0.8046], ["O", 0.8273, 0.7836, 0.6665], ["B", 0.8274, 0.6352, 0.8422], ["O", 0.5146, 0.751, 0.9223], ["O", 0.8117, 0.9719, 0.8396], ["O", 0.5147, 0.8219, 0.6653], ["B", 0.2516, 0.3927, 0.6803], ["O", 0.0854, 0.2057, 0.815], ["O", 0.8491, 0.0531, 0.6691], ["O", 0.5272, 0.9822, 0.6272]]}, "definitions": "The barrier for holes is the channel's valence edge less the insulator's, and that for electrons is the insulator's conduction edge less the channel's. By our own rule, the glass's valence edge passes over one filled level for every 20 anions, which in oxides usually puts it 0.2 to 0.7 eV under the highest, and with nitrogen can put it further. Its conduction edge passes over up to as many empty levels that are spread over fewer than ten atoms.", "run_times": ["r²SCAN and HSE06 on the channel's crystal (8 atoms): 8 s on 16 vCPUs (Intel Xeon).", "melt, quench and vibrations of the glass with PET-MAD, 6 runs (138 atoms): 2,445 to 4,229 s each on 4 vCPUs (AMD EPYC).", "r²SCAN relaxation of the glass in the DFT code, 6 runs (138 atoms): 174 to 626 s each on 16 vCPUs (Intel Xeon).", "levels of the glass in the DFT code, once with HSE06 and twice with dielectric-dependent PBE0, 6 runs (138 atoms): 273 to 420 s each on 16 vCPUs (Intel Xeon).", "melt and quench of the insulator on the channel with PET-MAD, 10 runs (311 atoms): 763 to 2,041 s each on 16 vCPUs (AMD EPYC, Intel Xeon).", "r²SCAN relaxation of the stack in the DFT code, 10 runs (407 atoms): 198 to 306 s each on 16 vCPUs (Intel Xeon)."]}